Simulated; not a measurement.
{"formula": "Pb2NiTeO6", "space_group": "Fm-3m", "property": "effective masses", "method": {"name": "r²SCAN+U without spin–orbit coupling or phonons, as the bare bands' conductivity masses, averaged over each edge's carriers at 300 K", "program": "The DFT code and BoltzTraP2 26.3.1", "known_error": "We have no test on magnets, whose masses depend strongly on the functional and the U."}, "notes": ["The distance to the next band is the least at one k-point, among the states within 0.1 eV of the edge.", "Spin–orbit coupling on its heavy atoms can change the masses markedly.", "The moments are held in their order, which a real crystal may have lost at 300 K. Another order, even of nearly the same energy, can halve or double a heavy mass.", "These masses can depend strongly on the U, and with the same U two codes differed by a quarter in one of our tests. Real carriers in such a crystal may hop as small polarons, which are left out.", "The remaining notes are on the crystal's structure and ground state.", "In our tests on oxides of divalent Mn or Ni, the gap in r²SCAN with a U was mostly too narrow, by up to 1.8 eV.", "r²SCAN+U can choose the wrong magnetic order, or give one to a crystal that really has none."], "structure": {"cell": {"a": 7.974}, "sites": [["Pb", "8c", 0.25, 0.25, 0.25], ["Ni", "4a", 0, 0, 0], ["Te", "4b", 0.5, 0.5, 0.5], ["O", "24e", 0.2589, 0, 0]], "relaxed_in": "r²SCAN+U (U = 2.4 eV on Ni)", "starting_structure": "a calculated one from the Open Quantum Materials Database"}, "values": {"electron_mass_mₑ": 0.39, "electron_density_of_states_mass_mₑ": 0.39, "effective_density_of_conduction_states_at_300_K_per_cm3": 6e+18, "distance_to_the_next_conduction_band_of_its_spin_eV": 0.71, "hole_mass_mₑ": 1.6, "hole_density_of_states_mass_mₑ": 7.1, "effective_density_of_valence_states_at_300_K_per_cm3": 4.7e+20, "distance_to_the_next_valence_band_of_its_spin_eV": 0.0}, "ground_state": {"method": "r²SCAN+U", "program": "dft", "energy_above_hull_meV_per_atom": 53, "magnetic_order": "antiferromagnetic"}, "notes_on_the_results": {"notes": ["The magnetic cell is twice as large as the crystal's primitive cell. That folds the bands, so the next band can be the same one, brought from another wavevector."]}, "run_times": {"this_property": ["r²SCAN+U single point with band energies, 7 runs (20 atoms, 150 k-points, spin-polarised): from 9 s (bands at 1 k-point) to 56 s (bands at 320 k-points) on 16 vCPUs (Intel Xeon), summing to 3.6 min.", "BoltzTraP2, band interpolation and Boltzmann transport (20 atoms, 20 bands, 677 irreducible k-points): 16 s on 4 vCPUs (AMD EPYC).", "Together these used 58 vCPU-minutes."]}}